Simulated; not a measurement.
{"formula": "Ba6PdS5", "space_group": "C2/m", "property": "relaxed structure and formation energy", "method": {"name": "r²SCAN+rVV10", "program": "dft", "known_error": "On compounds with a large volume per atom in our tests, it missed measured formation enthalpies by 0.06 eV per atom and volumes by 1.7% on average. Its competing phases and elements may have used any of our builds. Put on one zero, their energies agreed within 0.13 meV per atom in nine of ten, but about one magnetic run in fifty ended in another state."}, "notes": ["A learned potential took the relaxation's first steps, and DFT finished it. No distortion of lower symmetry was looked for, except any that an order of spins or orbitals brings, so the crystal may be unstable against one.", "The hull is built from a list of measured and predicted phases of these elements, in the same method. Most of those were relaxed by a learned potential and then loosely by DFT, which in a few left the potential's cell as it was.", "In our tests the cohesive energies of 22 transition metals missed by 0.4 eV per atom on average, and a compound carries its elements' errors in proportion.", "A label such as Ba1 counts that element's sites, in the structure's order.", "The formation energy is relative to bcc Ba, fcc Pd (ferromagnetic in r²SCAN+rVV10, unlike the real metal; the moments lower that metal by about 10 meV per Pd atom) and orthorhombic S₈.", "Our list of phases has no other structure of this formula, so none was compared.", "The gap in r²SCAN+rVV10 is typically 20 to 30% too narrow, by our tests."], "values": {"formation_energy_eV_per_atom": -2.094, "energy_above_hull_meV_per_atom": 41, "cohesive_energy_eV_per_atom": 4.86, "band_gap_eV": 1.83, "gap_is_direct": false, "least_direct_gap_eV": 1.94, "density_g_per_cm3": 4.61, "volume_Å3_per_atom": 32.77, "magnetic_order": "none", "dimensions_of_bonding": 3, "is_polar": false, "nearest_neighbours_Å": {"Ba–S": 3.18, "Ba–Pd": 3.22}, "neighbours": {"Ba1": "5 S (1 at 3.18 and 4 at 3.20 Å) and 1 Pd at 3.22 Å", "Ba2": "5 S (1 at 3.18 and 4 at 3.20 Å) and 1 Pd at 3.22 Å", "Pd": "6 Ba at 3.22 Å [octahedron]", "S1": "6 Ba (2 at 3.18 and 4 at 3.20 Å)", "S2": "6 Ba at 3.20 Å", "S3": "6 Ba (2 at 3.18 and 4 at 3.20 Å)"}, "lowest_mixture_of_other_formulas": [{"formula": "BaS", "space_group": "Fm-3m", "share_of_atoms": 0.833, "formation_energy_eV_per_atom": -2.448, "structure_is_from": "the Materials Project"}, {"formula": "BaPd", "space_group": "P6_3/mmc", "share_of_atoms": 0.167, "formation_energy_eV_per_atom": -0.565, "structure_is_from": "the Materials Project"}], "energy_above_that_mixture_meV_per_atom": 41}, "structure": {"cell": {"a": 7.839, "b": 13.577, "c": 7.838, "beta": 109.48}, "sites": [["Ba", "4i", 0.2517, 0, 0.7485], ["Ba", "8j", 0.2488, 0.3323, 0.7495], ["Pd", "2a", 0, 0, 0], ["S", "2d", 0, 0.5, 0.5], ["S", "4g", 0, 0.3335, 0], ["S", "4h", 0, 0.167, 0.5]], "relaxed_in": "r²SCAN+rVV10", "before_relaxation": {"source": "a calculated one from the Alexandria database", "space_group": "C2/m", "cell": {"a": 7.933, "b": 13.743, "c": 7.932, "beta": 109.49}, "sites": [["Ba", "4i", 0.2531, 0, 0.7474], ["Ba", "8j", 0.2476, 0.3314, 0.7489], ["Pd", "2a", 0, 0, 0], ["S", "2d", 0, 0.5, 0.5], ["S", "4g", 0, 0.3335, 0], ["S", "4h", 0, 0.167, 0.5]]}}, "notes_on_the_results": {"notes": ["Through its 5 S, each Ba shares edges with 8 Ba, and corners with 9 Ba (Ba–S–Ba 90 to 180°). That count leaves out Pd.", "The relaxed crystal is itself among the listed phases, one from Alexandria.", "No moments survive from a start with parallel spins.", "The band gap is indirect, from the zone-boundary point k = (0, 0, 0.5) to the zone-boundary point k = (0.5, 0.5, −0.5). The least direct gap lies at a point near k = (0.11, 1, −0.11). Here k is in the reciprocal axes of the conventional cell."]}, "run_times": {"relaxation_and_ground_state": ["The learned potential PET-MAD, first guess at the structure, which DFT may not use (12 atoms): 13 s on 4 vCPUs (AMD EPYC).", "r²SCAN+rVV10 single point (12 atoms, 3×3×3 k-mesh, spin-polarised): 20 s on 4 vCPUs (AMD EPYC).", "r²SCAN+rVV10 single point (12 atoms, 5×5×5 k-mesh): 13 s on 16 vCPUs (AMD EPYC).", "r²SCAN+rVV10 relaxation (12 atoms, 3×3×3 k-mesh, 4 steps): 11 s on 16 vCPUs (AMD EPYC).", "r²SCAN+rVV10 single point with band energies, 2 runs (12 atoms, 3×3×3 k-mesh): 8 s (bands at 72 k-points) and 13 s (bands at 82 k-points) on 16 vCPUs (AMD EPYC).", "Together these used 14 vCPU-minutes."]}}